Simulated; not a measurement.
{"formula": "KAg2Be2F7", "space_group": "R32", "property": "Bader charges", "method": {"name": "r²SCAN, with Bader's analysis of the density", "program": "our DFT code", "known_error": "In our tests on over 100 crystals, our DFT code's and VASP's mean charges of an element differed by 0.01 e in the median, and by about 0.3 e at most, in perchlorates, where our DFT code's match a calculation with all the electrons."}, "notes": ["A Bader charge is not an oxidation state: in a salt it's usually smaller, and in an alloy it also counts how the atoms share the space.", "Our own script averages the atoms' charges, and gives any maximum of the density on a bond between two like atoms of a non-metal or metalloid to those atoms.", "The remaining notes are on the crystal's structure and ground state.", "r²SCAN puts Cu's and Ag's filled d levels too high, so such a compound's gap is typically 1 to 2 eV too narrow, and can close."], "values": {"mean_charges_e": {"K": 0.92, "Ag": 0.77, "Be": 1.78, "F": -0.86}, "mean_basin_volumes_Å3": {"K": 19.8, "Ag": 17.5, "Be": 1.3, "F": 14.6}}, "structure": {"cell": {"a": 5.045, "c": 22.971}, "sites": [["K", "3a", 0, 0, 0], ["Ag", "6c", 0, 0, 0.1751], ["Be", "6c", 0, 0, 0.4311], ["F", "3b", 0, 0, 0.5], ["F", "18f", 0.0009, 0.2969, 0.4171]], "relaxed_in": "r²SCAN", "starting_structure": "a calculated one from the Alexandria database"}, "ground_state": {"method": "r²SCAN", "program": "our DFT code", "energy_above_hull_meV_per_atom": 56, "magnetic_order": "none"}, "notes_on_the_results": {"notes": ["The basins leave out 5% of the cell, where the density is under 0.001 electrons per bohr³."]}, "run_times": {"this_property": ["Our DFT code, r²SCAN single point with Bader charges (12 atoms, 256 k-points): 23 s on 4 vCPUs (Intel Xeon)."]}}